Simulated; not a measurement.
{"series": "Core levels after adsorption of ethyl compounds, EtX, on bare Ge(100), with buckled dimers (p(2×2))", "what_changes": "the head group X", "about": "These values are gathered from the members' own records, and the series may have further members that aren't given here. A pair of members is compared in the methods that have both. The methods disagree on it if two put it in opposite orders, each by more than any stated margin, and it's otherwise too close to tell if one is within that margin. Signs are counted likewise. A percentage is null where the mean size is within the margin. Agreement between methods doesn't show that they're right.", "quantities": [{"quantity": "O 1s binding energy from the clean face's vacuum level, in eV", "methods_and_checks": ["Plane-wave PAW DFT in VASP 6.6.1, as the difference of total energies with and without a core hole, corrected on a surface for the hole's periodic images. Each functional takes the same structure, which r²SCAN+rVV10 in our DFT code relaxed, mostly from a learned potential's proposal. Each element's binding energies are tied to one measured line, so the functionals' agreement on their size shows little, and it's their changes between members that test them. The runs have a frozen core, and on our test molecules r²SCAN's 2p shifts of Al, Si, P and S were on average 6 to 7% larger than all-electron PySCF's, by up to 0.6 eV, and some metals' were off by as large a share or more. A small shift whose initial- and final-state parts nearly cancel can be off by a larger one. A member with unlike atoms of an element gives the sort that its note names. Unless the quantity names an element, that atom can be of another element from one member to the next, as the one that binds comes first. Outside metals each face has its own zero, its vacuum level, so a change of binding energy between faces includes that of their potentials, and spectra wouldn't show it as it stands. Members can differ in their site and coverage, and their own records have the known errors."], "members": [{"member": "EtOH", "note": "1s of O in EtOH, bonded to H and C, and to Ge of the surface", "r²SCAN": 538.83, "HSE06": 538.8, "PBEsol": 538.76}, {"member": "EtCOOH", "note": "1s of O in EtCOOH, bonded to C, and to Ge of the surface; its own record has a doubt. Its energy was slow to settle, probably as electrons drifted into a level that the hole pulls down, so every functional's value may include some or all of that transfer.", "PBEsol": 537.83}]}, {"quantity": "shift of the named atom's line from the free molecule's, in eV", "methods_and_checks": ["Plane-wave PAW DFT in VASP 6.6.1, as the difference of total energies with and without a core hole, corrected on a surface for the hole's periodic images. Each functional takes the same structure, which r²SCAN+rVV10 in our DFT code relaxed, mostly from a learned potential's proposal. Each element's binding energies are tied to one measured line, so the functionals' agreement on their size shows little, and it's their changes between members that test them. The runs have a frozen core, and on our test molecules r²SCAN's 2p shifts of Al, Si, P and S were on average 6 to 7% larger than all-electron PySCF's, by up to 0.6 eV, and some metals' were off by as large a share or more. A small shift whose initial- and final-state parts nearly cancel can be off by a larger one. A member with unlike atoms of an element gives the sort that its note names. Unless the quantity names an element, that atom can be of another element from one member to the next, as the one that binds comes first. Outside metals each face has its own zero, its vacuum level, so a change of binding energy between faces includes that of their potentials, and spectra wouldn't show it as it stands. Members can differ in their site and coverage, and their own records have the known errors."], "members": [{"member": "EtOH", "note": "1s of O in EtOH, bonded to H and C, and to Ge of the surface; counted from free EtOH's O bonded to H and C", "r²SCAN": 0.07, "HSE06": 0.04, "PBEsol": -0.07}, {"member": "EtSH", "note": "2p3/2 of S in EtSH, bonded to H and C, and to Ge of the surface; counted from free EtSH's S bonded to H and C; its own record has a doubt; its sort is unchecked against measurements. Its energy was slow to settle, probably as electrons drifted into a level that the hole pulls down, so every functional's value may include some or all of that transfer.", "HSE06": -0.28, "PBEsol": -0.46}, {"member": "EtCOOH", "note": "1s of O in EtCOOH, bonded to C, and to Ge of the surface; counted from free EtCOOH's O bonded to C; its own record has a doubt. Its energy was slow to settle, probably as electrons drifted into a level that the hole pulls down, so every functional's value may include some or all of that transfer.", "HSE06": -0.2, "PBEsol": -0.3}]}, {"quantity": "C 1s binding energy from the clean face's vacuum level, in eV", "methods_and_checks": ["Plane-wave PAW DFT in VASP 6.6.1, as the difference of total energies with and without a core hole, corrected on a surface for the hole's periodic images. Each functional takes the same structure, which r²SCAN+rVV10 in our DFT code relaxed, mostly from a learned potential's proposal. Each element's binding energies are tied to one measured line, so the functionals' agreement on their size shows little, and it's their changes between members that test them. The runs have a frozen core, and on our test molecules r²SCAN's 2p shifts of Al, Si, P and S were on average 6 to 7% larger than all-electron PySCF's, by up to 0.6 eV, and some metals' were off by as large a share or more. A small shift whose initial- and final-state parts nearly cancel can be off by a larger one. A member with unlike atoms of an element gives the sort that its note names. Unless the quantity names an element, that atom can be of another element from one member to the next, as the one that binds comes first. Outside metals each face has its own zero, its vacuum level, so a change of binding energy between faces includes that of their potentials, and spectra wouldn't show it as it stands. Members can differ in their site and coverage, and their own records have the known errors."], "members": [{"member": "EtOH", "note": "1s of C in EtOH, bonded to 2 H, O and C; its own record has a doubt. Its energy was slow to settle, probably as electrons drifted into a level that the hole pulls down, so every functional's value may include some or all of that transfer.", "HSE06": 291.82, "PBEsol": 291.65}, {"member": "EtSH", "note": "1s of C in EtSH, bonded to 2 H, C and S; its own record has a doubt; its sort is unchecked against measurements. Its energy was slow to settle, probably as electrons drifted into a level that the hole pulls down, so every functional's value may include some or all of that transfer.", "HSE06": 290.58, "PBEsol": 290.45}, {"member": "EtCOOH", "note": "1s of C in EtCOOH, bonded to 2 O and C; its own record has a doubt. Its energy was slow to settle, probably as electrons drifted into a level that the hole pulls down, so every functional's value may include some or all of that transfer.", "r²SCAN": 293.2, "HSE06": 293.56, "PBEsol": 292.94}]}, {"quantity": "shift from the substrate's own line, of a surface atom that the species has changed, in eV", "methods_and_checks": ["Plane-wave PAW DFT in VASP 6.6.1, as the difference of total energies with and without a core hole, corrected on a surface for the hole's periodic images. Each functional takes the same structure, which r²SCAN+rVV10 in our DFT code relaxed, mostly from a learned potential's proposal. Each element's binding energies are tied to one measured line, so the functionals' agreement on their size shows little, and it's their changes between members that test them. The runs have a frozen core, and on our test molecules r²SCAN's 2p shifts of Al, Si, P and S were on average 6 to 7% larger than all-electron PySCF's, by up to 0.6 eV, and some metals' were off by as large a share or more. A small shift whose initial- and final-state parts nearly cancel can be off by a larger one. A member with unlike atoms of an element gives the sort that its note names. Unless the quantity names an element, that atom can be of another element from one member to the next, as the one that binds comes first. Outside metals each face has its own zero, its vacuum level, so a change of binding energy between faces includes that of their potentials, and spectra wouldn't show it as it stands. Members can differ in their site and coverage, and their own records have the known errors."], "members": [{"member": "EtOH", "note": "3d5/2 of surface Ge bonded to 3 Ge, and to O of the species", "r²SCAN": 0.5, "HSE06": 0.56, "PBEsol": 0.45}, {"member": "EtSH", "note": "3d5/2 of surface Ge bonded to 3 Ge, and to S of the species; its sort is unchecked against measurements", "r²SCAN": 0.31, "HSE06": 0.36, "PBEsol": 0.28}, {"member": "EtCOOH", "note": "3d5/2 of surface Ge bonded to 3 Ge, and to O of the species", "r²SCAN": 0.53, "HSE06": 0.59, "PBEsol": 0.47}], "agreement": {"margin": 0.1, "all methods": {"on_each_member's_sign": {"agree": 3, "disagree": 0}, "on_each_pair's_order": {"agree": 2, "disagree": 0, "too_close_to_tell": 1}}, "HSE06 against r²SCAN": {"on_each_member's_sign": {"agree": 3, "disagree": 0}, "on_each_pair's_order": {"agree": 2, "disagree": 0, "too_close_to_tell": 1}, "mean_difference": 0.0567, "mean_absolute_difference_as_percent_of_the_mean_size": 12.7, "mean_absolute_difference_in_changes_between_members_as_percent_of_their_mean_size": 4.5}, "PBEsol against r²SCAN": {"on_each_member's_sign": {"agree": 3, "disagree": 0}, "on_each_pair's_order": {"agree": 2, "disagree": 0, "too_close_to_tell": 1}, "mean_difference": -0.0467, "mean_absolute_difference_as_percent_of_the_mean_size": 10.4, "mean_absolute_difference_in_changes_between_members_as_percent_of_their_mean_size": 13.6}}}]}